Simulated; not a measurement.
{"formula": "Sn3Bi8", "space_group": "P-1", "property": "relaxed structure and formation energy", "method": {"name": "r²SCAN+rVV10", "program": "dft"}, "notes": ["DFT took every step of the relaxation. No distortion of lower symmetry was looked for, except any that an order of spins or orbitals brings, so the crystal may be unstable against one.", "The values with spin–orbit coupling rest on a further run, with no atom moved. All the others leave it out.", "The hull is built from a list of measured and predicted phases of these elements, in the same method. Most of those were relaxed by a learned potential and then loosely by DFT, which in a few left the potential's cell as it was.", "Without spin–orbit coupling, which lowers free atoms of Tl, Pb, Bi and Po, the cohesive energy is too high.", "The states at the Fermi level are averaged over about 0.1 eV.", "A label such as Sn1 counts that element's sites, in the structure's order.", "The formation energy is relative to grey Sn and rhombohedral Bi.", "Our list of phases has no other structure of this formula, so none was compared."], "caution": "Some of these results are doubtful; see the notes after them.", "structure": {"cell": {"a": 4.634, "b": 6.994, "c": 12.522, "alpha": 75.1, "beta": 85.89, "gamma": 62.64}, "sites": [["Sn", "1a", 0, 0, 0], ["Sn", "2i", 0.323, 0.2246, 0.0991], ["Bi", "2i", 0.0539, 0.1206, 0.3441], ["Bi", "2i", -0.1274, 0.7889, 0.2695], ["Bi", "2i", 0.4631, 0.4482, 0.8475], ["Bi", "2i", 0.4222, 0.318, 0.4785]], "relaxed_in": "r²SCAN+rVV10", "before_relaxation": {"source": "a calculated one from the Alexandria database", "space_group": "P-1", "cell": {"a": 4.283, "b": 6.583, "c": 13.264, "alpha": 79.14, "beta": 88.93, "gamma": 72.04}, "sites": [["Sn", "1a", 0, 0, 0], ["Sn", "2i", 0.4791, 0.1299, 0.1653], ["Bi", "2i", 0.0013, 0.2144, 0.3519], ["Bi", "2i", 0.0736, 0.7037, 0.2712], ["Bi", "2i", 0.3266, 0.4256, 0.9049], ["Bi", "2i", 0.4686, 0.2579, 0.537]]}}, "values": {"formation_energy_eV_per_atom": 0.095, "energy_above_hull_meV_per_atom": 95, "cohesive_energy_eV_per_atom": 2.7, "band_gap_eV": 0.0, "states_at_fermi_level_per_eV_per_atom": 0.46, "unenhanced_sommerfeld_coefficient_mJ_per_K2_per_mol_of_atoms": 1.08, "density_g_per_cm3": 9.68, "volume_Å3_per_atom": 31.62, "magnetic_order": "none", "formation_energy_with_spin_orbit_eV_per_atom": 0.096, "band_gap_with_spin_orbit_eV": 0.0, "states_at_fermi_level_with_spin_orbit_per_eV_per_atom": 0.45, "dimensions_of_bonding": 3, "is_polar": false, "nearest_neighbours_Å": {"Sn–Bi": 3.1, "Sn–Sn": 3.11, "Bi–Bi": 3.12}, "neighbours": {"Sn1": "4 Sn (2 at 3.11 and 2 at 3.12 Å) and 4 Bi (2 at 3.18 and 2 at 3.45 Å)", "Sn2": "5 Bi at 3.10 to 3.42 Å and 2 Sn at 3.11 and 3.12 Å", "Bi1": "6 Bi at 3.16 to 3.63 Å and 1 Sn at 3.26 Å", "Bi2": "6 Bi at 3.16 to 3.63 Å and 2 Sn at 3.26 and 3.45 Å", "Bi3": "4 Sn at 3.10 to 3.42 Å and 3 Bi (1 at 3.21, 1 at 3.32 and 1 at 3.36 Å)", "Bi4": "7 Bi at 3.12 to 3.65 Å"}, "lowest_mixture_of_other_formulas": [{"formula": "Bi", "share_of_atoms": 0.727}, {"formula": "Sn", "share_of_atoms": 0.273}], "energy_above_that_mixture_meV_per_atom": 95, "lower_form_from_a_second_start": {"space_group": "P-1", "cell": {"a": 4.492, "b": 6.993, "c": 12.161, "alpha": 91.68, "beta": 100.34, "gamma": 71.7}, "sites": [["Sn", "1a", 0, 0, 0], ["Sn", "2i", 0.5288, 0.0908, 0.1575], ["Bi", "2i", 0.0831, 0.1836, 0.3474], ["Bi", "2i", -0.191, 0.6506, 0.2714], ["Bi", "2i", 0.7205, 0.4476, 0.8986], ["Bi", "2i", 0.6228, 0.2663, 0.5233]]}}, "notes_on_the_results": {"notes": ["The crystal's relaxation moved far from the starting structure.", "Started from a learned potential's guess instead, DFT relaxes the crystal into another form, with space group C2/m and 32.42 Å³ per atom, which is 29 meV per atom lower, and which the energy above the hull doesn't count.", "That form is given in the lower symmetry that it has within 0.03 Å.", "Neighbours in that form: Sn1 has 4 Sn (2 at 2.99 and 2 at 3.02 Å) and 2 Bi at 3.18 Å. Sn2 has 2 Sn at 2.99 and 3.02 Å and 4 Bi at 3.12 to 3.29 Å. Bi1 has 4 Bi at 3.12 to 3.32 Å and 2 Sn at 3.24 and 3.29 Å. Bi2 has 5 Bi at 3.09 to 3.41 Å and 1 Sn at 3.19 Å. Bi3 has 4 Bi at 3.09 to 3.43 Å and 2 Sn at 3.12 and 3.18 Å. Bi4 has 6 Bi at 3.12 to 3.41 Å [octahedron, angles 79 to 99°].", "The other values and the later notes are of the crystal, and not of that form.", "No moments survive from a start with parallel spins."], "on_the_method": {"known_error": "On compounds with a large volume per atom in our tests, it missed measured formation enthalpies by 0.06 eV per atom and volumes by 1.7% on average. Its competing phases and elements may have used any of our builds. Put on one zero, their energies agreed within 0.13 meV per atom in nine of ten, but about one magnetic run in fifty ended in another state."}}, "run_times": {"relaxation_and_ground_state": ["The learned potential PET-MAD, first guess at the structure, which DFT may not use (11 atoms): 13 s on 4 vCPUs (AMD EPYC).", "r²SCAN+rVV10 single point, 7 runs (11 atoms): from 5 s (112 k-points, light settings) to 40 s (288 k-points) on 16 vCPUs, summing to 2.4 min.", "r²SCAN+rVV10 relaxation, 8 runs (11 atoms): from 11 s (48 k-points, 6 steps) to 3.0 min (128 k-points, 16 steps) on 16 vCPUs, summing to 9.8 min.", "r²SCAN+rVV10 single point with band energies (11 atoms, 144 k-points, bands at 384 k-points): 97 s on 16 vCPUs (Intel Xeon).", "r²SCAN+rVV10 single point with density of states (11 atoms, 72 k-points, 576-point k-mesh for the density of states): 36 s on 16 vCPUs (Intel Xeon).", "r²SCAN+rVV10+SOC single point with density of states (11 atoms, 72 k-points, 576-point k-mesh for the density of states): 98 s on 16 vCPUs (Intel Xeon).", "Together these used 4.3 vCPU-hours."]}}